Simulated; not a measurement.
{"material": "ZrSSe on WTeS", "family": "stacked monolayers of transition-metal dichalcogenides", "design": {"first": "WTeS", "second": "ZrSSe"}, "what": "The band offsets of one monolayer on another. The barrier for an electron is the second sheet's conduction edge less the first's, and for a hole the first's valence edge less the second's. Where a sheet's two faces are of different elements, the one named last faces the other sheet. A polar sheet's free structure may be given either way up. No sheet's stability was tested. Structures are Cartesian, in Å.", "method": "Each free sheet is relaxed in r²SCAN+rVV10 within its structure type, after a rough relaxation in PBEsol. Its band edges against the vacuum are HSE06's, with r²SCAN's shift by spin–orbit coupling. A slightly strained common cell, relaxed in r²SCAN+rVV10, adds the dipole that joining makes. It stands for a twisted or incommensurate stack, on which the spacing and binding depend. The sheets' mixing of states and screening of each other are left out, as are excitons, and an alloy is one ordered cell. All is in VASP, without spin polarisation.", "check_against_measurements": {"summary": "Five measured barriers for electrons, all between dichalcogenides of Mo, W or Pt, were missed by 0.07 eV on average, and the difference between two that share a sheet by 0.13 eV, against 0.29 for predicting no change. Three are differences of excitons' energies that neglect their binding, so are probably too small (Baranowski 2017, Catanzaro 2023, Zhao 2024), one is converted from a valence offset (Li 2021, with Goryca 2019's gaps), and the only one from tunnelling spectra was missed by 0.26 eV (Zhang 2025). No polar sheet, no sheet of Zr, Hf or Pd, and no gap or binding energy was checked.", "properties": {"barrier for electrons": {"bar": "missed, with only five measured junctions and four independent changes, where it asks for six of each (their error in a change was 0.13 eV, against 0.29 for predicting none)", "least_change_taken_as_resolved": "0.3 eV"}}, "failed": {"barrier for holes": "an error in a change of 1.12 eV, against a bar of 0.35 and 1.07 for predicting no change, mostly through three doubtful measurements among nine"}}, "caution": "Some of these results are doubtful; see the notes after them.", "first": {"name": "WTeS", "formula": "WTeS", "structure_type": "trigonal prisms, like MoS₂", "edges_against_the_facing_vacuum_eV": {"r2SCAN": {"valence": -5.868, "conduction": -4.512}, "HSE06": {"valence": -6.12, "conduction": -4.383}, "HSE06_with_spin_orbit_shift": {"valence": -6.078, "conduction": -4.428}}, "edges_in_this_cell's_zone": ["0.06 Å⁻¹ from Γ", "K"], "gap_eV": 1.649, "least_direct_gap_eV": 1.746, "vacuum_rise_from_far_to_facing_side_eV": 1.481, "before_relaxing": {"symbols": ["S", "W", "Te"], "cell": [[3.1702, 0.0, 0.0], [-1.5851, 2.745474, 0.0], [0.0, 0.0, 17.635568]], "positions": [[0.0, 1.830316, 7.0], [0.0, 0.0, 8.583144], [0.0, 1.830316, 10.635568]]}, "relaxed": {"symbols": ["S", "W", "Te"], "cell": [[3.349885, 0.0, 0.0], [-1.674943, 2.901086, 0.0], [0.0, 0.0, 17.371237]], "positions": [[-0.0, 1.934057, 7.0], [-0.0, 0.0, 8.476005], [-0.0, 1.934057, 10.371237]]}}, "second": {"name": "ZrSSe", "formula": "ZrSeS", "structure_type": "octahedra, like CdI₂", "edges_against_the_facing_vacuum_eV": {"r2SCAN": {"valence": -6.253, "conduction": -5.174}, "HSE06": {"valence": -6.505, "conduction": -5.016}, "HSE06_with_spin_orbit_shift": {"valence": -6.389, "conduction": -5.012}}, "edges_in_this_cell's_zone": ["Γ", "M"], "gap_eV": 1.376, "least_direct_gap_eV": 1.981, "vacuum_rise_from_far_to_facing_side_eV": 0.084, "before_relaxing": {"symbols": ["S", "Zr", "Se"], "cell": [[3.6751, 0.0, 0.0], [-1.83755, 3.18273, 0.0], [0.0, 0.0, 17.151943]], "positions": [[-0.0, 2.12182, 7.0], [0.0, 0.0, 8.450097], [1.83755, 1.06091, 10.151943]]}, "relaxed": {"symbols": ["S", "Zr", "Se"], "cell": [[3.73564, 0.0, 0.0], [-1.86782, 3.235159, 0.0], [0.0, 0.0, 17.006284]], "positions": [[-0.0, 2.156773, 7.0], [-0.0, 0.0, 8.38677], [1.86782, 1.078386, 10.006284]]}}, "alignment": "type II, with electrons in ZrSSe and holes in WTeS, 1.11 eV apart", "barriers_from_first_into_second_eV": {"electron": -0.541, "hole": 0.268}, "stack": {"principal_strains": [[-0.0082, -0.0082], [0.0084, 0.0084]], "spacing_A": 3.364, "rigid_binding_meV_per_A2": 15.7, "rise_of_second_sheet_by_the_dipole_eV": 0.043, "before_relaxing": {"symbols": ["S", "W", "Te", "S", "W", "Te", "S", "W", "Te", "S", "W", "Te", "S", "W", "Te", "S", "W", "Te", "S", "W", "Te", "S", "W", "Te", "S", "W", "Te", "S", "Zr", "Se", "S", "Zr", "Se", "S", "Zr", "Se", "S", "Zr", "Se", "S", "Zr", "Se", "S", "Zr", "Se", "S", "Zr", "Se"], "cell": [[9.966961, 0.0, 0.0], [-4.983481, 8.631642, 0.0], [0.0, 0.0, 23.716521]], "positions": [[0.0, 1.918142, 10.371237], [0.0, 0.0, 8.895232], [0.0, 1.918142, 7.0], [-1.66116, 4.795356, 10.371237], [-1.66116, 2.877214, 8.895232], [-1.66116, 4.795356, 7.0], [-3.322321, 7.67257, 10.371237], [-3.322321, 5.754428, 8.895232], [-3.322321, 7.67257, 7.0], [3.32232, 1.918142, 10.371237], [3.32232, 0.0, 8.895232], [3.32232, 1.918142, 7.0], [1.66116, 4.795356, 10.371237], [1.66116, 2.877214, 8.895232], [1.66116, 4.795356, 7.0], [-1e-06, 7.67257, 10.371237], [-1e-06, 5.754428, 8.895232], [-1e-06, 7.67257, 7.0], [6.64464, 1.918142, 10.371237], [6.64464, 0.0, 8.895232], [6.64464, 1.918142, 7.0], [4.98348, 4.795356, 10.371237], [4.98348, 2.877214, 8.895232], [4.98348, 4.795356, 7.0], [3.32232, 7.67257, 10.371237], [3.32232, 5.754428, 8.895232], [3.32232, 7.67257, 7.0], [6.005406, 0.992061, 16.716521], [7.429257, 2.636183, 15.329751], [5.29348, 3.047214, 13.710237], [3.157702, 3.458244, 16.716521], [4.581554, 5.102367, 15.329751], [2.445777, 5.513398, 13.710237], [-2.537704, 8.390611, 16.716521], [3.869629, 1.403092, 15.329751], [1.733852, 1.814122, 13.710237], [0.309999, 5.924428, 16.716521], [1.733851, 7.56855, 15.329751], [-0.401926, 7.979581, 13.710237], [-0.401926, 2.225153, 16.716521], [1.021925, 3.869275, 15.329751], [-1.113852, 4.280306, 13.710237], [3.869628, 7.157519, 16.716521], [0.31, 0.17, 15.329751], [8.141183, 0.581031, 13.710237], [6.717331, 4.691336, 16.716521], [-1.825778, 6.335458, 15.329751], [6.005406, 6.746489, 13.710237]]}, "relaxed": {"symbols": ["S", "W", "Te", "S", "W", "Te", "S", "W", "Te", "S", "W", "Te", "S", "W", "Te", "S", "W", "Te", "S", "W", "Te", "S", "W", "Te", "S", "W", "Te", "S", "Zr", "Se", "S", "Zr", "Se", "S", "Zr", "Se", "S", "Zr", "Se", "S", "Zr", "Se", "S", "Zr", "Se", "S", "Zr", "Se"], "cell": [[9.966961, 0.0, 0.0], [-4.983481, 8.631642, 0.0], [0.0, 0.0, 23.741174]], "positions": [[-0.002018, 1.919239, 10.399976], [-0.000415, 0.000566, 8.911595], [-9.9e-05, 1.918008, 7.00221], [-1.665612, 4.799109, 10.387748], [-1.661808, 2.877046, 8.910396], [-1.661501, 4.795246, 7.000451], [-3.318654, 7.677104, 10.393176], [6.642597, 5.756197, 8.908935], [-3.322529, 7.672932, 7.001248], [3.325861, 1.918575, 10.398096], [3.323332, 0.001416, 8.908325], [3.322479, 1.918329, 7.001436], [1.657427, 4.791098, 10.392085], [1.66101, 2.87536, 8.910418], [1.661303, 4.794983, 7.000843], [0.003143, 7.670287, 10.383661], [-0.000346, 5.753118, 8.906367], [0.00027, 7.672727, 7.0], [6.644653, 1.917952, 10.398919], [6.646815, 0.0003, 8.909491], [6.644745, 1.91827, 7.001721], [4.982428, 4.796623, 10.39939], [4.984137, 2.877875, 8.910624], [4.98328, 4.795375, 7.001477], [3.322894, 7.668612, 10.398416], [3.321797, 5.753429, 8.910247], [3.322547, 7.672544, 7.001914], [6.006887, 0.992656, 16.738329], [7.428983, 2.636494, 15.362648], [5.292905, 3.046947, 13.753833], [3.15761, 3.456668, 16.739458], [4.581672, 5.102178, 15.363043], [2.449331, 5.516988, 13.758262], [-2.539044, 8.39059, 16.737808], [3.870568, 1.403684, 15.363541], [1.733247, 1.813574, 13.754163], [0.310529, 5.924053, 16.739828], [1.734322, 7.568411, 15.361664], [-0.405593, 7.981726, 13.766252], [-0.401264, 2.22419, 16.741174], [1.02227, 3.867208, 15.362879], [-1.109733, 4.276159, 13.763234], [3.868766, 7.159126, 16.738523], [0.309014, 0.170641, 15.360955], [8.140927, 0.583474, 13.753085], [6.716567, 4.691818, 16.739388], [-1.825658, 6.335478, 15.362443], [6.003031, 6.743368, 13.758051]]}}, "notes_on_the_results": {"warnings": ["One barrier is too near zero for this method to settle the type of alignment."]}, "run_times": ["r²SCAN+rVV10 relaxation of a free sheet in VASP, on 10×10 k-points (3 atoms): 247 s on 16 vCPUs (Intel Xeon).", "r²SCAN and HSE06 bands of a free sheet in VASP, on 18×18 k-points (3 atoms): 421 s on 16 vCPUs (AMD EPYC).", "r²SCAN bands of a free sheet with spin–orbit coupling in VASP, on 36×36 k-points (3 atoms): 406 s on 16 vCPUs (Intel Xeon).", "r²SCAN+rVV10 relaxation of a free sheet in VASP, on 9×9 k-points (3 atoms): 398 s on 16 vCPUs (AMD EPYC).", "r²SCAN and HSE06 bands of a free sheet in VASP, on 12×12 k-points (3 atoms): 125 s on 16 vCPUs (Intel Xeon).", "r²SCAN bands of a free sheet with spin–orbit coupling in VASP, on 24×24 k-points (3 atoms): 272 s on 16 vCPUs (AMD EPYC).", "r²SCAN+rVV10 search for the stack's spacing in VASP, on 3×3 k-points (48 atoms): 1,419 s on 16 vCPUs (AMD EPYC).", "r²SCAN+rVV10 relaxation of the stack in VASP, on 3×3 k-points (48 atoms): 2,344 s on 16 vCPUs (Intel Xeon).", "r²SCAN+rVV10 energy and dipole of the stack in VASP, on 3×3 k-points (48 atoms): 1,324 s on 16 vCPUs (AMD EPYC).", "r²SCAN+rVV10 energy and dipole of the stack's lower sheet in VASP, on 3×3 k-points (27 atoms): 661 s on 16 vCPUs (AMD EPYC).", "r²SCAN+rVV10 energy and dipole of the stack's upper sheet in VASP, on 3×3 k-points (21 atoms): 661 s on 16 vCPUs (AMD EPYC)."]}